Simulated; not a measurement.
{"formula": "Zr2Pd4ZnAl", "space_group": "P-3m1", "property": "Bader charges", "method": {"name": "r²SCAN, with Bader's analysis of the density", "program": "our DFT code", "known_error": "In our tests on over 100 crystals, our DFT code's and VASP's mean charges of an element differed by 0.01 e in the median, and by about 0.3 e at most, in perchlorates, where our DFT code's match a calculation with all the electrons."}, "notes": ["Sites are numbered by element in the order of the structure's list, and are given only where an element's atoms differ by 0.05 e or more.", "A Bader charge is not an oxidation state: in a salt it's usually smaller, and in an alloy it also counts how the atoms share the space.", "Our own script averages the atoms' charges, and gives any maximum of the density on a bond between two like atoms of a non-metal or metalloid to those atoms.", "Electrons between the atoms, as in an electride, count as an atom's unless the density has a maximum there."], "values": {"mean_charges_e": {"Zr": 1.77, "Pd": -1.35, "Zn": 0.24, "Al": 1.61}, "charges_of_unlike_sites_e": {"Pd1": -1.69, "Pd2": -1.0}, "mean_basin_volumes_Å3": {"Zr": 14.2, "Pd": 21.3, "Zn": 13.8, "Al": 8.6}}, "structure": {"cell": {"a": 4.282, "c": 8.573}, "sites": [["Zr", "2d", "1/3", "2/3", 0.2493], ["Pd", "2d", "1/3", "2/3", 0.586], ["Pd", "2d", "1/3", "2/3", 0.9128], ["Zn", "1a", 0, 0, 0], ["Al", "1b", 0, 0, 0.5]], "relaxed_in": "r²SCAN", "starting_structure": "a calculated one from the Open Quantum Materials Database"}, "ground_state": {"method": "r²SCAN", "program": "our DFT code", "energy_above_hull_meV_per_atom": 15, "magnetic_order": "none"}, "run_times": {"this_property": ["Our DFT code, r²SCAN single point with Bader charges (8 atoms, 882 k-points): 30 s on 4 vCPUs (AMD EPYC)."]}}